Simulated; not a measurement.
{"formula": "Rb4Te2S5", "space_group": "Cm", "property": "relaxed structure and formation energy", "method": {"name": "r²SCAN+rVV10", "program": "dft", "known_error": "On compounds with a large volume per atom in our tests, it missed measured formation enthalpies by 0.06 eV per atom and volumes by 1.7% on average. Its competing phases and elements may have used any of our builds. Put on one zero, their energies agreed within 0.13 meV per atom in nine of ten, but about one magnetic run in fifty ended in another state."}, "notes": ["The values with spin–orbit coupling rest on a further run, with no atom moved. All the others leave it out.", "The hull is built from a list of measured and predicted phases of these elements, in the same method. Most of those were relaxed by a learned potential and then loosely by DFT, which in a few left the potential's cell as it was.", "A label such as Rb1 counts that element's sites, in the structure's order.", "The formation energy is relative to bcc Rb, trigonal Te and orthorhombic S₈.", "Our list of phases has no other structure of this formula, so none was compared.", "The gap in r²SCAN+rVV10 is typically 20 to 30% too narrow, by our tests."], "structure": {"cell": {"a": 11.038, "b": 7.606, "c": 9.058, "beta": 100.9}, "sites": [["Rb", "2a", 0, 0, 0], ["Rb", "2a", 0.0568, 0, 0.5945], ["Rb", "2a", 0.313, 0, 0.3609], ["Rb", "2a", 0.6036, 0, 0.7007], ["Te", "2a", 0.3322, 0, 0.8711], ["Te", "2a", 0.6842, 0, 0.2989], ["S", "2a", 0.7195, 0, 0.0558], ["S", "4b", 0.0519, 0.2586, 0.3091], ["S", "4b", 0.3435, 0.2402, 0.7021]], "relaxed_in": "r²SCAN+rVV10", "before_relaxation": {"source": "a calculated one from the Alexandria database", "space_group": "Cm", "cell": {"a": 11.225, "b": 7.783, "c": 9.754, "beta": 98.38}, "sites": [["Rb", "2a", 0, 0, 0], ["Rb", "2a", 0.0585, 0, 0.5729], ["Rb", "2a", 0.33, 0, 0.3654], ["Rb", "2a", 0.6184, 0, 0.7119], ["Te", "2a", 0.3253, 0, 0.8362], ["Te", "2a", 0.6891, 0, 0.2756], ["S", "2a", 0.7156, 0, 0.0432], ["S", "4b", 0.0645, 0.2572, 0.2984], ["S", "4b", 0.3523, 0.2394, 0.6865]]}}, "values": {"formation_energy_eV_per_atom": -0.871, "energy_above_hull_meV_per_atom": 62, "cohesive_energy_eV_per_atom": 3.03, "band_gap_eV": 1.53, "gap_is_direct": false, "least_direct_gap_eV": 1.59, "density_g_per_cm3": 3.37, "volume_Å3_per_atom": 33.94, "magnetic_order": "none", "formation_energy_with_spin_orbit_eV_per_atom": -0.868, "band_gap_with_spin_orbit_eV": 1.52, "least_direct_gap_with_spin_orbit_eV": 1.59, "dimensions_of_bonding": 3, "is_polar": true, "nearest_neighbours_Å": {"Te–S": 2.31, "Rb–S": 3.23}, "neighbours": {"Rb1": "5 S (1 at 3.23, 2 at 3.38 and 2 at 3.52 Å), 1 Rb at 3.84 Å and 1 Te at 4.05 Å [2 more Te at 4.29 Å]", "Rb2": "6 S (2 at 3.24, 2 at 3.36 and 2 at 3.62 Å) and 1 Te at 3.55 Å [1 more Te at 4.46 Å]", "Rb3": "6 S (2 at 3.32, 2 at 3.45 and 2 at 3.55 Å)", "Rb4": "7 S (5 at 3.23 to 3.40 and 2 at 3.94 Å), 2 Te at 3.62 and 3.91 Å and 3 Rb (2 at 3.93 and 1 at 4.00 Å) [2 more Te at 4.66 Å]", "Te1": "2 S at 2.40 Å (99° apart) and 3 Rb (1 at 3.55, 1 at 3.62 and 1 at 4.05 Å)", "Te2": "3 S (1 at 2.31 and 2 at 2.36 Å) and 1 Rb at 3.91 Å", "S1": "1 Te at 2.31 Å and 2 Rb at 3.23 Å", "S2": "1 Te at 2.36 Å and 5 Rb (4 at 3.24 to 3.45 and 1 at 3.94 Å)", "S3": "1 Te at 2.40 Å and 6 Rb at 3.30 to 3.62 Å"}, "lowest_mixture_of_other_formulas": [{"formula": "Rb2TeS3", "space_group": "P2_1/c", "share_of_atoms": 0.545, "formation_energy_eV_per_atom": -0.882, "structure_is_by_analogy": true}, {"formula": "Rb2TeS2", "space_group": "Cmc2_1", "share_of_atoms": 0.455, "formation_energy_eV_per_atom": -0.995, "structure_is_by_analogy": true}], "energy_above_that_mixture_meV_per_atom": 62}, "notes_on_the_results": {"notes": ["DFT reaches this structure both by itself and after a learned potential has taken the relaxation's first steps. No distortion of lower symmetry was looked for, except any that an order of spins or orbitals brings, so the crystal may be unstable against one.", "No moments survive from a start with parallel spins.", "The band gap is indirect, from a point near k = (0, 0.43, 0.5) to the zone-boundary point k = (1, 0, 0). The least direct gap lies at the zone-boundary point k = (1, 0, 0). Here k is in the reciprocal axes of the conventional cell."]}, "run_times": {"relaxation_and_ground_state": ["The learned potential PET-MAD, first guess at the structure, which DFT may not use (11 atoms): 11 s on 4 vCPUs (Intel Xeon).", "r²SCAN+rVV10 single point, 4 runs (11 atoms): from 18 s (18 k-points) to 38 s (24 k-points, spin-polarised) on 4 vCPUs (Intel Xeon), summing to 1.9 min.", "r²SCAN+rVV10 relaxation, 3 runs (11 atoms): from 16 s (18 k-points, 2 steps) to 44 s (18 k-points, 8 steps) on 4 vCPUs, summing to 83 s.", "r²SCAN+rVV10 single point with band energies, 2 runs (11 atoms, 30 k-points): 12 s (bands at 15 k-points) and 26 s (bands at 62 k-points) on 4 vCPUs.", "r²SCAN+rVV10 single point with band energies (11 atoms, 30 k-points, bands at 13 k-points): 5 s on 16 vCPUs (AMD EPYC).", "r²SCAN+rVV10+SOC single point with band energies (11 atoms, 18 k-points, bands at 12 k-points): 31 s on 4 vCPUs (Intel Xeon 6975P-C).", "Together these used 20 vCPU-minutes."]}}